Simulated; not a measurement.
{"formula": "MnTeSe4", "space_group": "C2/m", "property": "magnetic moments under pressure", "method": {"name": "r²SCAN+rVV10, from cells of slightly less and more volume with the shape and atoms relaxed, at 0 K", "program": "dft", "known_error": "In our tests of r²SCAN on three strongly magnetic metals, the net moment's fall with pressure was within 12% of the measured one in two of them, but three times too small in YFe₂, and in 29 crystals whose d ln m/d ln V was 1 or more, another meta-GGA found no magnetic order in half, and typically differed by a factor of two in the rest."}, "notes": ["Its molecules, chains or layers are only weakly bound to one another, so the modulus, and any slope per GPa, is rough.", "The values leave out spin–orbit coupling.", "The remaining notes are on the crystal's structure and ground state.", "Without a U, r²SCAN+rVV10 can turn an insulating sulfide or selenide with moments into a metal, as r²SCAN did GaV₄S₈ in our tests, though most such metals had no gap in HSE06 either.", "r²SCAN+rVV10 can give a metal moments that are too large, or that the real one lacks, and can choose the wrong order."], "values": {"log_moment_slope_with_log_volume": -0.04, "hydrostatic_bulk_modulus_GPa": 27.1}, "structure": {"cell": {"a": 13.494, "b": 3.736, "c": 6.57, "beta": 118.49}, "sites": [["Mn", "2a", 0, 0, 0], ["Te", "2d", 0, 0.5, 0.5], ["Se", "4i", 0.1319, 0, 0.8286], ["Se", "4i", 0.377, 0, 0.7373]], "relaxed_in": "r²SCAN+rVV10", "starting_structure": "a calculated one from the Alexandria database"}, "ground_state": {"method": "r²SCAN+rVV10", "program": "dft", "energy_above_hull_meV_per_atom": 50, "magnetic_order": "ferromagnetic"}, "notes_on_the_results": {"notes": ["With 2% less and more volume (steps of 0.02 in ln V), and the shape and atoms relaxed, in the same magnetic order, the pressure changes by +0.60 and −0.49 GPa, which is a bulk modulus of 27.1 GPa. Each 1% of volume changes a by 0.66%, b by 0.12% and c by 0.07%, and the angles too.", "The integral of the spin density's size, which is 0.73 μB per atom, changes by +0.10% when squeezed and by −0.06% when stretched, so d ln m/d ln V is −0.04. The net moment changes by +0.001 and −0.002 μB per formula unit."]}, "run_times": {"this_property": ["r²SCAN+rVV10 relaxation in a fixed cell, 9 runs (6 atoms, 648 k-points, spin-polarised): from 18 s (1 step) to 47 s (4 steps) on 16 vCPUs, summing to 4.8 min."]}}